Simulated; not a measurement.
{"formula": "Rh17Ge22", "space_group": "I-42d", "property": "relaxed structure and formation energy", "method": {"name": "r²SCAN", "program": "dft", "known_error": "On alloys and other crystals with few anions or none in our tests, it missed measured formation enthalpies by 0.05 eV per atom and volumes by 1.5% on average. Its competing phases and elements may have used any of our builds. Put on one zero, their energies agreed within 0.13 meV per atom in nine of ten, but about one magnetic run in fifty ended in another state."}, "notes": ["A learned potential took the relaxation's first steps, and DFT finished it. No distortion of lower symmetry was looked for, except any that an order of spins or orbitals brings, so the crystal may be unstable against one.", "The hull is built from a list of measured and predicted phases of these elements, in the same method. Most of those were relaxed by a learned potential and then loosely by DFT, which in a few left the potential's cell as it was.", "In our tests the cohesive energies of 22 transition metals missed by 0.4 eV per atom on average, and a compound carries its elements' errors in proportion.", "The states at the Fermi level are averaged over about 0.1 eV.", "A label such as Rh1 counts that element's sites, in the structure's order.", "The formation energy is relative to fcc Rh and diamond Ge.", "Our list of phases has no other structure of this formula, so none was compared."], "structure": {"cell": {"a": 5.626, "c": 78.716}, "sites": [["Rh", "4a", 0, 0, 0], ["Rh", "8c", 0, 0, 0.0574], ["Rh", "8c", 0, 0, 0.12], ["Rh", "8c", 0, 0, 0.174], ["Rh", "8c", 0, 0, 0.2373], ["Rh", "8c", 0, 0, 0.2932], ["Rh", "8c", 0, 0, 0.3524], ["Rh", "8c", 0, 0, 0.4136], ["Rh", "8c", 0, 0, 0.4683], ["Ge", "8d", 0.3515, 0.25, 0.125], ["Ge", "16e", 0.1495, 0.7253, 0.922], ["Ge", "16e", 0.1527, 0.2111, 0.0322], ["Ge", "16e", 0.157, 0.7014, 0.5129], ["Ge", "16e", 0.1631, 0.1925, 0.4423], ["Ge", "16e", 0.1721, 0.6822, 0.1026]], "relaxed_in": "r²SCAN", "before_relaxation": {"source": "a calculated one from the Materials Project", "space_group": "I-42d", "cell": {"a": 5.629, "c": 78.725}, "sites": [["Rh", "4a", 0, 0, 0], ["Rh", "8c", 0, 0, 0.0574], ["Rh", "8c", 0, 0, 0.12], ["Rh", "8c", 0, 0, 0.174], ["Rh", "8c", 0, 0, 0.2373], ["Rh", "8c", 0, 0, 0.2932], ["Rh", "8c", 0, 0, 0.3524], ["Rh", "8c", 0, 0, 0.4136], ["Rh", "8c", 0, 0, 0.4683], ["Ge", "8d", 0.3516, 0.25, 0.125], ["Ge", "16e", 0.1495, 0.725, 0.922], ["Ge", "16e", 0.153, 0.2098, 0.0322], ["Ge", "16e", 0.1567, 0.7018, 0.5129], ["Ge", "16e", 0.163, 0.1926, 0.4423], ["Ge", "16e", 0.1722, 0.682, 0.1026]]}}, "values": {"formation_energy_eV_per_atom": -0.473, "energy_above_hull_meV_per_atom": 14, "cohesive_energy_eV_per_atom": 5.03, "band_gap_eV": 0.0, "states_at_fermi_level_per_eV_per_atom": 0.39, "unenhanced_sommerfeld_coefficient_mJ_per_K2_per_mol_of_atoms": 0.93, "density_g_per_cm3": 8.92, "volume_Å3_per_atom": 15.97, "magnetic_order": "none", "dimensions_of_bonding": 3, "is_polar": false, "nearest_neighbours_Å": {"Rh–Ge": 2.4}, "neighbours": {"Rh1": "8 Ge (4 at 2.46 and 4 at 2.93 Å) and 4 Rh at 2.98 Å", "Rh2, Rh4, Rh5 and Rh9": "6 Ge at 2.40 to 2.57 Å and 2 Rh at 2.93 to 3.03 Å", "Rh3 and Rh7": "6 Ge at 2.42 to 2.58 Å and 4 Rh at 2.92 to 3.13 Å", "Rh6": "8 Ge (4 at 2.44 to 2.47, 2 at 2.78 and 2 at 3.14 Å) and 4 Rh (2 at 2.95 and 2 at 3.03 Å)", "Rh8": "6 Ge (2 at 2.43, 2 at 2.47 and 2 at 2.66 Å) and 4 Rh (2 at 2.93 and 2 at 3.08 Å)", "Ge1": "4 Rh (2 at 2.42 and 2 at 2.46 Å)", "Ge2": "5 Rh (4 at 2.40 to 2.51 and 1 at 3.14 Å) and 2 Ge at 3.03 and 3.04 Å", "Ge3": "5 Rh (4 at 2.40 to 2.54 and 1 at 2.93 Å) and 2 Ge at 2.93 and 2.98 Å", "Ge4, Ge5 and Ge6": "5 Rh at 2.41 to 2.78 Å and 1 Ge at 2.82 to 2.87 Å"}, "lowest_mixture_of_other_formulas": [{"formula": "RhGe", "space_group": "Pnma", "share_of_atoms": 0.872, "formation_energy_eV_per_atom": -0.558, "structure_is_from": "the Materials Project"}, {"formula": "Ge", "share_of_atoms": 0.128}], "energy_above_that_mixture_meV_per_atom": 14}, "notes_on_the_results": {"notes": ["The relaxed crystal is itself among the listed phases, one from the Materials Project, and the Materials Project or the COD lists a sample in its space group.", "No lower state came from starting with parallel or opposed spins."]}, "run_times": {"relaxation_and_ground_state": ["The learned potential PET-MAD, first guess at the structure, which DFT may not use (78 atoms): 19 s on 4 vCPUs (AMD EPYC).", "r²SCAN single point, 16 runs (78 atoms): from 93 s (49 k-points, light settings) to 11 min (49 k-points, spin-polarised, light settings) on 16 vCPUs (Intel Xeon), summing to 65 min.", "r²SCAN single point (156 atoms, 50 k-points, spin-polarised, light settings): 17 min on 32 vCPUs (Intel Xeon).", "r²SCAN relaxation (78 atoms, 49 k-points, 5 steps): 4.3 min on 16 vCPUs (Intel Xeon).", "r²SCAN single point with band energies (78 atoms, 49 k-points, bands at 42 k-points): 7.1 min on 16 vCPUs (Intel Xeon).", "Together these used 29 vCPU-hours."]}}